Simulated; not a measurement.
{"formula": "Nd2Zr2O7", "space_group": "Fd-3m", "property": "the phonon spectrum, its stability, and the vibrational entropy and zero-point energy", "method": {"name": "harmonic phonons, starting from the crystal as relaxed in r²SCAN", "program": "dft", "settings": {"functional": "r2SCAN"}, "run_in": "r²SCAN", "as_run": ["Harmonic phonons with r²SCAN, by frozen waves at 3 distinct wavevectors, interpolated by phonopy from a superlattice that is at least 15 Å across. The LO–TO splitting is from Born charges and ε∞ found by perturbation theory with r²SCAN."], "by_quantity": ["standard entropy: r²SCAN, harmonic, at 298 K", "heat capacity: r²SCAN, harmonic, at constant volume, at 298 K", "highest phonon at Γ without LO–TO splitting: r²SCAN, harmonic"], "in_general": "Force constants come from frozen waves, after relaxing the crystal again if the functional is another, and the LO–TO splitting from Born charges. Anharmonicity is left out, so a structure that heat keeps stable can have imaginary modes. Soft modes depend strongly on the cell, and therefore on the functional. Nine in ten simple crystals' entropies lie within 6% of measured ones (76 tests; CRC Handbook; Robie and Hemingway, 1995). The DFT code gives the forces and Born charges. Our own scripts find the force constants and frequencies at the calculated wavevectors. phonopy interpolates between them, and the scripts sum over its modes.", "caveats": ["Our PAW files hold the 4f electrons of Nd in the core, as those of a trivalent ion, so its 4f moments and levels are left out unless a method treats that shell by name."]}, "notes": ["Harmonic phonons with r²SCAN, by frozen waves at 3 distinct wavevectors, interpolated by phonopy from a superlattice that is at least 15 Å across. The LO–TO splitting is from Born charges and ε∞ found by perturbation theory with r²SCAN.", "Dispersion: every mode's frequency in cm⁻¹ along three lines from Γ, in the reciprocal axes of the conventional cell, up to the wave that doubles the primitive cell. A point with * is interpolated. At ζ = 0 the modes have the field of a long wave along that line."], "structure": {"origin_choice": 2, "cell": {"a": 10.709}, "sites": [["Nd", "16c", 0, 0, 0], ["Zr", "16d", 0.5, 0.5, 0.5], ["O", "8a", 0.125, 0.125, 0.125], ["O", "48f", 0.4157, 0.125, 0.125]], "relaxed_in": "r²SCAN", "starting_structure": "a measured one from the Crystallography Open Database"}, "values": {"has_no_imaginary_phonon_by_r²SCAN": true, "lowest_optical_phonon_at_Γ_(negative_if_imaginary)_by_r²SCAN_in_cm⁻¹": 44, "highest_phonon_at_Γ_without_the_LO_shift_by_r²SCAN_in_cm⁻¹": 752, "lowest_phonon_among_the_waves_that_double_the_cell_(negative_if_imaginary)_by_r²SCAN_in_cm⁻¹": 46, "most_imaginary_phonon_(negative_or_0_if_there_is_none)_by_r²SCAN_in_cm⁻¹": 0, "top_of_the_phonon_spectrum_by_r²SCAN_in_cm⁻¹": 763, "mean_phonon_frequency_by_r²SCAN_in_cm⁻¹": 319, "ratio_of_the_lowest_phonon_gap's_upper_edge_to_its_lower_(1_if_there_is_no_gap)_by_r²SCAN": 1.02, "zero-point_energy_by_r²SCAN_in_meV_per_atom": 59.2, "vibrational_entropy_at_298_K_by_r²SCAN_in_J/(K·mol_of_atoms)": 22.3, "harmonic_heat_capacity_at_298_K_by_r²SCAN_in_J/(K·mol_of_atoms)": 20.0}, "notes_on_the_results": {"notes": ["Stability: no mode is imaginary at the wavevectors that were calculated, and the interpolation finds none between them, though it can miss a weak instability to a uniform strain.", "At Γ the optical modes are at 44 (×3), 85 (×2), 93 (×3), 123 (×3), 132 (×3), 133 (×2), 191 (×3), 216 (×3), 238, 250 (×3), 287 (×3), 293, 307 (×3), 325 (×2), 327 (×3), 361, 385 (×3), 387 (×2), 411 (×3), 490, 497 (×3), 532 (×3), 559 (×3), 563 (×3) and 752 (×3) cm⁻¹. That is without the field of a longitudinal wave, which raises no mode above the highest. The whole spectrum's top is 763 cm⁻¹.", "On the zone's boundary, where a wave doubles the cell, the lowest mode at each point is 46 cm⁻¹ at L and 56 cm⁻¹ at X. The softest has 100% of its kinetic energy on Nd, and moves the atoms mostly across the wavevector. Nd moves furthest.", "Branches, with each element's share of their kinetic energy: 56 from 0 to 546 cm⁻¹ (57% O, 21% Nd, 21% Zr); 6 from 559 to 574 cm⁻¹ (99% O); 4 from 665 to 763 cm⁻¹ (96% O). The widest gap between them spans 91 cm⁻¹. The lowest gap runs from 546 to 559 cm⁻¹, and the frequency of its upper edge is 1.02 times that of its lower edge.", "The mean frequency is 319 cm⁻¹. By element it is 119 for Nd, 220 for Zr and 403 for O. At 298 K the root-mean-square displacement along one axis is 0.088 Å for Nd, 0.061 Å for Zr and 0.081 Å for O.", "The zero-point energy is 59.2 meV per atom, and the vibrational free energy, with it, is 27 meV per atom at 298 K, −69 at 600 K and −253 at 1000 K. At 298 K the entropy is 22.3 and the heat capacity at constant volume 20.0 J/(K·mol of atoms), which is 80% of 3R. These leave out anharmonicity and thermal expansion.", "Along (ζ, 0, 0), ζ = 0: 0 (×3), 44 (×3), 85 (×2), 93 (×2), 98, 123 (×2), 132 (×3), 133 (×2), 138, 191 (×2), 215, 216 (×2), 236, 238, 250 (×3), 287 (×3), 293, 307 (×3), 325 (×2), 327 (×2), 361, 384, 385 (×2), 387 (×2), 411 (×3), 465, 490, 497 (×2), 532 (×3), 559 (×3), 563 (×3), 667, 752 (×3); ζ = 1/2*: 49 (×2), 54, 57 (×2), 80, 94, 101 (×3), 123 (×2), 129, 143 (×2), 146, 150, 154, 156, 184 (×2), 196 (×2), 214, 222, 236, 258, 262 (×2), 277, 283, 285, 295 (×2), 314 (×2), 321, 327 (×2), 331, 363, 371, 376, 391 (×2), 392, 403 (×2), 419, 435, 475 (×2), 524, 531 (×2), 540, 559, 562, 567 (×2), 569 (×2), 676, 743, 755 (×2); ζ = 1: 56 (×2), 68 (×2), 79 (×2), 96 (×2), 118 (×2), 124 (×2), 162 (×2), 163 (×2), 170 (×2), 175 (×2), 183 (×2), 191 (×2), 236 (×2), 246 (×2), 267 (×2), 271 (×2), 299 (×2), 318 (×2), 339 (×2), 340 (×2), 346 (×2), 382 (×2), 395 (×2), 404 (×2), 420 (×2), 456 (×2), 527 (×2), 545 (×2), 559 (×2), 573 (×2), 574 (×2), 711 (×2), 758 (×2).", "Along (ζ, ζ, 0), ζ = 0: as above; ζ = 1/2*: 50, 59, 60, 65, 71, 81, 90, 108, 110, 117, 124, 124, 141, 144, 144, 153, 162, 162, 171, 179, 184, 193, 201, 211, 224, 232, 250, 254, 263, 273, 280, 290, 291, 295, 301, 322, 323, 333, 339, 340, 357, 359, 375, 388, 397, 399, 402, 404, 417, 422, 463, 466, 526, 534, 536, 541, 559, 562, 570, 570, 571, 572, 676, 737, 754, 761; ζ = 1: 56 (×2), 68 (×2), 79 (×2), 96 (×2), 118 (×2), 124 (×2), 162 (×2), 163 (×2), 170 (×2), 175 (×2), 183 (×2), 191 (×2), 236 (×2), 246 (×2), 267 (×2), 271 (×2), 299 (×2), 318 (×2), 339 (×2), 340 (×2), 346 (×2), 382 (×2), 395 (×2), 404 (×2), 420 (×2), 456 (×2), 527 (×2), 545 (×2), 559 (×2), 573 (×2), 574 (×2), 711 (×2), 758 (×2).", "Along (ζ, ζ, ζ), ζ = 0: as above; ζ = 1/4*: 45, 45 (×2), 57 (×2), 86, 88 (×2), 99 (×2), 123, 123 (×2), 129, 139 (×2), 148, 155 (×2), 191 (×2), 196 (×2), 223, 228, 233, 237, 264 (×2), 282, 286 (×2), 293, 299, 306 (×2), 328 (×2), 332 (×2), 365, 373 (×2), 390 (×2), 393, 408 (×2), 413, 437, 480 (×2), 515, 534 (×2), 536, 559, 562, 565 (×2), 567 (×2), 667, 752, 753 (×2); ζ = 1/2: 46, 61 (×2), 68 (×2), 89 (×2), 104 (×2), 118, 124 (×2), 126, 146 (×2), 155, 175 (×2), 181, 186 (×2), 189 (×2), 200, 207, 228, 251, 268 (×2), 275, 275, 286 (×2), 302 (×2), 306, 330 (×2), 341 (×2), 364 (×2), 365, 399 (×2), 400, 402 (×2), 414, 422, 461 (×2), 523, 536 (×2), 546, 559, 562, 570 (×4), 665, 752, 753 (×2)."]}, "run_times": {"this_calculation": ["r²SCAN single point (22 atoms, 4×4×4 k-mesh): 13 s on 4 vCPUs (AMD EPYC).", "r²SCAN single point, 19 runs: from 11 s (22 atoms, 4×4×4 k-mesh) to 98 s (44 atoms, 32 k-points) on 16 vCPUs, summing to 10 min.", "r²SCAN DFPT permittivity and Born charges with their ground state (22 atoms, 3×3×3 k-mesh, 4×4×4 k-mesh for the field's response in a reduced basis): 93 s on 16 vCPUs (Intel Xeon).", "phonopy, phonon spectrum and thermal properties from given force constants (22 atoms): 4 s on 4 vCPUs (AMD EPYC).", "phonopy, phonon dispersion from given force constants (22 atoms): 2 s on 4 vCPUs (AMD EPYC).", "Together these used 3.1 vCPU-hours."]}}